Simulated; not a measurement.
{"formula": "YPtSb", "space_group": "F-43m", "property": "point defect", "of": {"defect": "Pt vacancy"}, "method": {"name": "HSE06 supercell at one k-point, with the atoms held where r²SCAN left them after a search in PBEsol, and corrected for its size", "program": "VASP 6.6.1, with our DFT code for the band gap and the permittivities, and pydefect 0.10.1 for the correction", "known_error": "This sort of defect wasn't checked systematically, but donors' levels deeper than 0.1 eV were 0.3 eV from measured ones on average, and anion vacancies' 0.5 eV."}, "notes": ["The remaining notes are on the crystal's structure and ground state.", "The ground state's two gaps alone don't show whether spin–orbit coupling has inverted the bands.", "With spin–orbit coupling a gap in r²SCAN is usually too narrow, unless the bands are inverted, so it needn't be nearer the real one than the gap without."], "caution": "Some of these results are doubtful; see the notes after them.", "values": {"host_band_gap_eV": 0.79, "stable_charges": [0], "transition_levels": []}, "structure": {"cell": {"a": 6.585}, "sites": [["Y", "4a", 0, 0, 0], ["Pt", "4c", 0.25, 0.25, 0.25], ["Sb", "4b", 0.5, 0.5, 0.5]], "relaxed_in": "r²SCAN", "starting_structure": "a measured one from the Crystallography Open Database"}, "ground_state": {"method": "r²SCAN", "program": "our DFT code", "energy_above_hull_meV_per_atom": 0, "magnetic_order": "none"}, "notes_on_the_results": {"notes": ["Charges from +2 to −2 were calculated, in a supercell of 48 atoms whose images lie 11.4 Å apart. There, at one mean-value k-point, away from Γ, VASP relaxed ten defect structures with PBEsol, and then, with r²SCAN, the best at each charge that the defect held. A relaxation stops, often at its first step in the second functional, once it is predicted to gain under 4 meV more in the first or 8 meV in the second, and that gain is counted. One that runs out of steps may have up to 50 meV left. The size correction (after Kumagai and Oba) uses a static permittivity of 19.3. Across a direct gap of only 0.46 eV that permittivity may be too large, and so the correction too small.", "VASP then ran HSE06 on one of the defect's structures and on the perfect cell, with the atoms held. Those are the states that were stable in r²SCAN or might become so, and the hybrid hasn't tested any other charge. The valence-band top is the perfect cell's highest level, moved by r²SCAN's step from its k-point to the true top, and the gap of 0.8 eV is HSE06's by our DFT code. These values leave out spin–orbit coupling, which narrows the ground state's gap by 0.21 eV.", "The defect is neutral at every Fermi level, with no level found in the gap. No positive state was found to be stable in the gap. No negative state was found to be stable in the gap.", "Counting from the valence-band top, the study from r²SCAN's energies, in the same gap, has no level in the gap.", "At a charge of 0, its 4 nearest Y (at first 2.85 Å away) move about 0.15 Å inwards, and its 4 nearest Sb (at first 2.85 Å away) move about 0.05 Å outwards.", "The remaining notes are on the crystal's structure and ground state.", "Without spin–orbit coupling, a narrow gap in r²SCAN of a compound of Sb, Te, Hg or Tl can be too wide as well as too narrow."]}, "run_times": {"this_property": ["Our DFT code, r²SCAN single point (3 atoms, 5×5×5 k-mesh): 6 s on 4 vCPUs (AMD EPYC).", "Our DFT code, HSE06 single point (3 atoms, 6×6×6 k-mesh): 9 s on 16 vCPUs (AMD EPYC).", "Our DFT code, r²SCAN single point with band energies (3 atoms, 7×7×7 k-mesh, bands at 4 k-points): 5 s on 4 vCPUs (AMD EPYC).", "Our DFT code, r²SCAN DFPT Γ-point phonons, permittivity and Born charges with their ground state (3 atoms, 8×8×8 k-mesh, further k-points of its own for the field's response): 38 s on 4 vCPUs (AMD EPYC).", "pydefect, finite-size charge corrections, 8 runs: 2 to 3 s each on 4 vCPUs, summing to 20 s.", "Its runs, timed or not, include those on the perfect crystal, and the semilocal search for the defect's structures."]}}